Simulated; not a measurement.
{"material": "amorphous SiO₂/largely crystalline HfO₂ with an oxide layer of 50% Ba and 50% Sr", "family": "dipole layers between amorphous silica and largely crystalline hafnia", "design": {"dopant": "Ba", "codopant": "Sr", "share": 50}, "added_cations_1e14_per_cm2": {"Ba": 3.63, "Sr": 3.63}, "method": "Learned potentials made this structure. NEP89 quenched the two films, and PET-MAD relaxed them, and then, with every mass set to 25 u, melted the middle of the stack at 5000 K, held it at 3200 K for 4.5 ps, cooled it to 1400 K in 9 ps and then to 100 K, and relaxed it. r²SCAN at 500 eV (PAW, Γ point, dipole correction) then relaxed it for up to 12 steps, towards 0.12 eV/Å. Atoms tagged 0 stayed where the potentials put them, and those tagged 2 moved as one body. The undoped stacks' and crystalline oxides' values were calculated beforehand in the DFT code, with the same PAW files. A threshold shift is the vacuum step of a blank, which is the same stack with a layer of HfO₂, less this stack's.", "check_against_measurements": "This method missed its check: for six elements, differences between mean shifts were 0.32 V off, where 0.25 was allowed and predicting no change gives 0.44. That supports a large change's direction, and not its size. The other quantities are unchecked. No measured shift was compared for Ba. Measured with Sr alone, in other stacks: the most negative of five caps of unknown dose (Kirsch et al., Applied Physics Letters, 2008), whose shifts were 0.25 to 0.6 V in size (Sivasubramani et al., VLSI Symposium 2007).", "limits": "There is no silicon channel, gate metal or fixed charge, and the layer was put at the interface by hand. The potentials have no explicit long-range electrostatics. PET-MAD's energies favour large dipoles more than r²SCAN's do, so it probably exaggerates differences between layers. The slab's free faces can set its gap. The melt's height is fixed by an assumed volume for each oxide, which the added thickness mostly repeats.", "note": "This is one small glass. Its step scatters from glass to glass by 0.6 to 1.2 V, depending on the layer, so only the mean of many is a prediction. A state's shares are as the DFT code divides it among the atoms, and another division would give other shares.", "zero_of_the_shifts": "The blank only adds HfO₂ to HfO₂, which should shift nothing, yet its vacuum step lies 0.26 ± 0.05 V from that of the stack with no layer, for an unknown cause. So the zero of these shifts is unsure by about that much, and those from the blank were mostly more negative than the measured ones.", "threshold_shift_of_all_cells_V": {"mean": -1.174, "standard_error": 0.09, "cells": 127, "mean_from_the_stack_with_no_layer": -0.912}, "r2SCAN": {"vacuum_step_hafnia_less_silica_eV": -0.871, "slab_gap_eV": 3.966, "highest_filled_state_shares": {"Si": 0.02, "O": 0.95, "Hf": 0.02, "Ba": 0.01, "Sr": 0.01}, "lowest_empty_state_shares": {"Si": 0.0, "O": 0.41, "Hf": 0.57, "Ba": 0.0, "Sr": 0.0}, "threshold_shift_V": -0.924, "largest_force_left_eV_per_angstrom": 0.91, "dopants": {"Ba": {"effective_coordination_number": 5.57, "oxygen_bond_angstrom": 2.741, "share_of_its_oxygens_on_Si": 0.55, "share_of_its_oxygens_on_Hf": 0.5}, "Sr": {"effective_coordination_number": 5.2, "oxygen_bond_angstrom": 2.52, "share_of_its_oxygens_on_Si": 0.78, "share_of_its_oxygens_on_Hf": 0.28}}, "Si_O_Si_bridges": 41, "oxygens_on_one_Si": 14, "O_O_bonds": 0}, "structure_from_the_learned_potentials": {"cell_angstrom": [10.5, 10.5, 29.0], "elements": "Si O O Si O O Si O O O O O O O O O O O Si Si O Si O O O O Si Si O O Si O O Si Si O Si O Si Si O O O O Si Si O O O O O O O Si Si O O O Si Si Si O O Si O O O Si O O O Si O O O O Hf O O O O Hf O O O O Hf O O O O O O Hf O Hf O O Hf O O O O Hf Hf Hf Hf Hf O Hf Hf Hf Hf O Hf Hf Hf O Hf O O O O Hf O Hf O O O O O O O O O O Hf O O Hf O Hf O O O Ba O O O O Ba Sr Ba O Sr Ba Sr Sr O O", "tags": "0010011010001101100100001001101110110010011110000110110111001001011101011112112111121122221212222122122211212111212211221112211122121222112221121111111111111111", "positions_angstrom": [[9.808, 4.388, 5.893], [6.827, 3.411, 7.687], [10.242, 4.35, 16.572], [0.954, 9.727, 6.34], [6.502, 7.398, 5.344], [5.059, 6.875, 9.638], [3.041, 4.535, 9.1], [2.878, 5.903, 8.249], [8.561, 7.582, 9.687], [0.759, 0.532, 5.355], [5.803, 4.938, 5.896], [9.678, 7.114, 7.348], [6.218, 4.623, 10.06], [3.472, 1.724, 11.438], [9.866, 4.404, 7.508], [2.928, 8.197, 9.262], [4.452, 2.396, 14.949], [4.779, 7.23, 7.182], [6.358, 0.833, 6.328], [9.881, 1.72, 10.516], [8.28, 4.0, 5.499], [10.03, 7.358, 5.785], [0.396, 3.266, 5.4], [7.738, 0.859, 7.227], [8.626, 2.398, 15.861], [0.888, 8.255, 5.659], [6.811, 3.658, 6.09], [9.828, 6.972, 10.568], [2.398, 9.834, 11.166], [4.859, 0.7, 7.044], [0.01, 4.27, 8.985], [2.624, 7.281, 11.92], [5.347, 3.14, 12.529], [3.263, 0.778, 7.479], [5.822, 3.418, 9.017], [3.61, 4.917, 10.598], [3.914, 7.117, 8.525], [10.159, 9.804, 7.362], [5.111, 1.835, 11.539], [6.037, 6.415, 6.54], [4.265, 3.652, 8.506], [9.158, 1.581, 11.907], [5.802, 2.126, 10.04], [1.591, 3.827, 9.049], [5.101, 5.678, 10.717], [0.844, 1.93, 6.205], [7.196, 6.24, 7.698], [6.655, 10.052, 5.347], [10.175, 5.834, 5.218], [0.984, 1.442, 10.545], [10.442, 5.666, 9.795], [2.39, 1.992, 6.768], [0.517, 8.09, 10.544], [2.468, 0.817, 10.541], [7.415, 8.677, 5.742], [9.303, 6.526, 12.004], [9.667, 3.213, 9.876], [3.136, 0.856, 9.068], [9.21, 0.554, 7.874], [8.287, 7.394, 8.116], [4.546, 3.679, 13.952], [6.299, 2.237, 5.484], [8.869, 8.301, 5.097], [2.162, 8.265, 10.752], [10.222, 1.77, 7.405], [9.658, 10.465, 16.525], [5.714, 0.519, 12.221], [8.338, 0.8, 16.104], [7.6, 8.695, 7.384], [9.15, 0.606, 9.493], [2.43, 9.941, 7.008], [9.388, 3.788, 15.281], [3.161, 2.306, 18.928], [4.458, 5.176, 18.376], [6.431, 5.642, 20.31], [6.32, 9.059, 23.892], [2.684, 4.226, 18.577], [0.82, 3.21, 19.157], [2.822, 9.062, 23.893], [8.215, 4.848, 14.981], [4.466, 10.201, 18.142], [10.07, 9.498, 18.278], [9.732, 5.563, 20.274], [4.567, 6.656, 21.889], [2.498, 4.439, 16.629], [2.807, 0.204, 20.362], [4.565, 2.658, 23.465], [9.818, 6.62, 23.85], [1.068, 9.381, 22.08], [2.818, 3.807, 23.903], [10.02, 8.13, 19.88], [6.316, 1.366, 23.836], [3.094, 4.337, 13.649], [2.819, 10.496, 22.36], [1.061, 1.411, 21.88], [6.32, 10.497, 22.363], [4.564, 1.406, 21.88], [9.792, 0.49, 19.865], [9.82, 0.0, 22.366], [9.82, 9.064, 23.898], [1.078, 5.696, 18.378], [4.57, 9.379, 22.074], [8.069, 1.41, 21.884], [4.57, 7.912, 23.47], [1.271, 1.353, 19.703], [7.727, 1.522, 19.647], [1.066, 2.658, 23.47], [1.537, 6.252, 16.392], [6.313, 3.807, 23.893], [1.215, 7.048, 19.835], [8.028, 6.948, 19.683], [9.772, 4.47, 18.543], [8.071, 7.913, 23.471], [6.067, 7.843, 19.204], [6.317, 5.247, 22.369], [2.817, 5.248, 22.376], [4.627, 6.552, 19.76], [0.544, 6.519, 14.8], [1.069, 7.915, 23.475], [9.817, 1.368, 23.841], [2.751, 5.449, 20.31], [1.367, 0.075, 18.168], [7.594, 0.152, 14.848], [9.819, 5.25, 22.376], [8.072, 6.659, 21.888], [2.774, 9.196, 17.252], [6.37, 0.003, 20.175], [3.096, 7.448, 16.219], [8.069, 4.133, 22.083], [8.073, 9.381, 22.078], [5.983, 2.438, 19.4], [2.819, 6.62, 23.846], [8.51, 3.023, 18.727], [2.814, 1.365, 23.831], [1.068, 4.134, 22.088], [6.322, 6.617, 23.841], [6.332, 9.329, 17.863], [2.91, 10.266, 15.695], [4.564, 4.13, 22.078], [8.067, 2.661, 23.47], [9.816, 3.81, 23.902], [4.576, 1.043, 19.701], [8.245, 8.567, 18.146], [1.065, 6.661, 21.892], [5.995, 8.641, 16.14], [6.29, 3.948, 16.954], [8.29, 5.85, 18.064], [5.627, 6.163, 12.118], [7.405, 0.694, 17.563], [0.823, 8.109, 17.455], [1.846, 2.193, 15.327], [4.085, 6.725, 13.903], [8.574, 7.286, 15.687], [10.374, 3.488, 14.068], [7.481, 4.655, 12.634], [8.009, 10.007, 12.17], [1.03, 5.283, 12.745], [5.118, 0.139, 14.665], [2.966, 7.867, 19.285], [5.519, 4.809, 14.569]]}, "structure_after_r2SCAN": {"cell_angstrom": [10.5, 10.5, 29.0], "elements": "Si O O Si O O Si O O O O O O O O O O O Si Si O Si O O O O Si Si O O Si O O Si Si O Si O Si Si O O O O Si Si O O O O O O O Si Si O O O Si Si Si O O Si O O O Si O O O Si O O O O Hf O O O O Hf O O O O Hf O O O O O O Hf O Hf O O Hf O O O O Hf Hf Hf Hf Hf O Hf Hf Hf Hf O Hf Hf Hf O Hf O O O O Hf O Hf O O O O O O O O O O Hf O O Hf O Hf O O O Ba O O O O Ba Sr Ba O Sr Ba Sr Sr O O", "tags": "0010011010001101100100001001101110110010011110000110110111001001011101011112112111121122221212222122122211212111212211221112211122121222112221121111111111111111", "positions_angstrom": [[9.808, 4.388, 5.893], [6.827, 3.411, 7.687], [10.963, 3.826, 15.919], [0.954, 9.727, 6.34], [6.502, 7.398, 5.344], [5.067, 6.846, 9.621], [3.063, 4.536, 9.092], [2.878, 5.903, 8.249], [8.59, 7.587, 9.686], [0.759, 0.532, 5.355], [5.803, 4.938, 5.896], [9.678, 7.114, 7.348], [6.265, 4.569, 9.976], [3.495, 1.693, 11.422], [9.866, 4.404, 7.508], [2.964, 8.261, 9.171], [4.939, 2.143, 14.635], [4.779, 7.23, 7.182], [6.358, 0.833, 6.328], [9.85, 1.757, 10.526], [8.28, 4.0, 5.499], [10.03, 7.358, 5.785], [0.396, 3.266, 5.4], [7.738, 0.859, 7.227], [9.696, 1.676, 15.266], [0.888, 8.255, 5.659], [6.811, 3.658, 6.09], [9.885, 6.994, 10.579], [2.37, 9.839, 11.136], [4.859, 0.7, 7.044], [0.018, 4.283, 8.979], [2.756, 7.222, 11.71], [5.446, 3.115, 12.297], [3.263, 0.778, 7.479], [5.818, 3.368, 8.981], [3.684, 4.879, 10.586], [3.914, 7.117, 8.525], [10.159, 9.804, 7.362], [5.153, 1.75, 11.443], [6.037, 6.415, 6.54], [4.265, 3.652, 8.506], [8.961, 1.671, 11.822], [5.8, 2.028, 9.915], [1.602, 3.844, 9.088], [5.203, 5.64, 10.682], [0.844, 1.93, 6.205], [7.196, 6.24, 7.698], [6.655, 10.052, 5.347], [10.175, 5.834, 5.218], [0.952, 1.456, 10.599], [10.451, 5.667, 9.805], [2.39, 1.992, 6.768], [0.559, 8.111, 10.464], [2.443, 0.825, 10.538], [7.415, 8.677, 5.742], [9.356, 6.636, 12.029], [9.662, 3.235, 9.855], [3.096, 0.879, 9.06], [9.21, 0.554, 7.874], [8.287, 7.394, 8.116], [5.014, 3.569, 13.879], [6.299, 2.237, 5.484], [8.869, 8.301, 5.097], [2.212, 8.273, 10.671], [10.222, 1.77, 7.405], [10.379, 9.663, 15.812], [5.794, 0.433, 12.075], [9.137, 0.158, 15.506], [7.6, 8.695, 7.384], [9.17, 0.609, 9.487], [2.43, 9.941, 7.008], [10.232, 3.136, 14.603], [3.905, 1.64, 18.492], [5.155, 4.507, 17.746], [7.173, 4.994, 19.664], [7.08, 8.424, 23.255], [3.419, 3.516, 18.046], [1.534, 2.556, 18.602], [3.582, 8.427, 23.257], [8.988, 4.072, 14.26], [5.229, 9.592, 17.493], [10.748, 8.875, 17.726], [10.541, 4.947, 19.62], [5.326, 6.022, 21.252], [3.038, 3.308, 16.17], [3.55, -0.511, 19.717], [5.324, 2.024, 22.828], [10.578, 5.986, 23.213], [1.828, 8.746, 21.443], [3.578, 3.172, 23.266], [10.656, 7.51, 19.34], [7.076, 0.731, 23.199], [3.648, 4.482, 13.796], [3.578, 9.861, 21.723], [1.82, 0.776, 21.244], [7.08, 9.862, 21.726], [5.324, 0.771, 21.243], [10.536, -0.152, 19.273], [10.579, -0.634, 21.729], [10.58, 8.429, 23.261], [1.886, 5.032, 17.697], [5.329, 8.744, 21.437], [8.828, 0.775, 21.247], [5.33, 7.278, 22.833], [2.026, 0.708, 19.091], [8.492, 0.916, 19.048], [1.826, 2.024, 22.833], [2.35, 5.165, 15.605], [7.073, 3.172, 23.256], [1.903, 6.419, 19.148], [8.776, 6.324, 19.045], [10.565, 3.851, 17.92], [8.831, 7.278, 22.834], [6.784, 7.175, 18.534], [7.076, 4.612, 21.732], [3.577, 4.613, 21.739], [5.346, 5.894, 19.129], [1.183, 5.984, 14.336], [1.829, 7.28, 22.838], [10.576, 0.733, 23.204], [3.484, 4.843, 19.694], [2.056, -0.452, 17.457], [8.206, -0.3, 14.297], [10.578, 4.616, 21.74], [8.832, 6.024, 21.251], [3.449, 8.43, 16.848], [7.157, -0.656, 19.522], [3.692, 6.602, 15.981], [8.829, 3.498, 21.446], [8.832, 8.747, 21.441], [6.733, 1.775, 18.774], [3.578, 5.985, 23.21], [9.285, 2.396, 18.102], [3.574, 0.73, 23.194], [1.827, 3.499, 21.451], [7.081, 5.982, 23.204], [7.089, 8.685, 17.247], [3.741, 9.293, 15.13], [5.324, 3.495, 21.441], [8.826, 2.026, 22.833], [10.576, 3.175, 23.266], [5.337, 0.358, 19.106], [8.968, 7.904, 17.495], [1.824, 6.027, 21.256], [6.634, 8.044, 15.517], [7.171, 3.462, 16.552], [9.052, 5.206, 17.457], [5.879, 6.092, 12.019], [8.228, 0.067, 16.961], [1.574, 7.536, 17.204], [2.324, 1.138, 14.95], [4.802, 6.916, 13.933], [9.33, 6.708, 14.856], [11.394, 2.882, 13.531], [7.719, 4.293, 12.268], [8.036, 9.807, 11.691], [1.744, 4.935, 12.284], [5.773, -0.053, 14.573], [3.739, 7.263, 18.754], [6.205, 4.523, 14.36]]}, "run_times": ["melt and quench of 2 cells with the learned potential PET-MAD, 64 runs (160 atoms): 2,020 to 5,320 s each on 4 vCPUs (AMD EPYC, Intel Xeon).", "r²SCAN relaxation, 127 runs (160 atoms): 115 to 1,219 s each on 16 vCPUs (AMD EPYC, Intel Xeon).", "HSE06 single point, 4 runs (160 atoms): 393 to 486 s each on 16 vCPUs (AMD EPYC)."]}